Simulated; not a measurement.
{"formula": "BAs", "crystal": "BAs", "space_group": "F-43m", "property": "how much a point defect lowers the lattice thermal conductivity", "of": {"defect": "Mo on B's site", "site": "4a (0, 0, 0)", "charge": 1, "unpaired_electrons": 2, "guest's_distance_from_that_site_in_r²SCAN_Å": 0.0, "masses_amu": {"Mo": 96.0, "B": 10.8}, "1e20_per_cm3_as_percent_of_the_atoms": 0.14}, "series": ["Defects on B's site in BAs, at a charge of +1, as scatterers of heat", "Mo on B's site in BAs, at each charge, as a scatterer of heat", "Mo on B's site in different crystals, at a charge of +1, as a scatterer of heat"], "method": {"programs": "VASP 6.6.1 for the forces, phono3py 4.13 for three-phonon scattering and the Boltzmann equation, FourPhonon 1.3 for four-phonon scattering, and our own scripts for the sum over the three lowest branches, isotope scattering (by Tamura's formula), relaxations, force constants and T-matrix", "steps": ["The defect's spin and starting structure were taken from a separate search of ours in VASP, among several structures. By that search's energies in r²SCAN, set against HSE06's band edges, this is its stable charge for Fermi levels from 0 to 0.67 eV above the valence-band top, in a gap of 1.83 eV.", "It was relaxed in r²SCAN in supercells of 64 and 216 sites, and from r²SCAN's structure in HSE06 and in PBEsol in 64, each at that method's own lattice constants, in a uniform background charge, with its spin held. Since one k-point can distort a defect in the small supercell, r²SCAN relaxed it there with 4 symmetric ones, and the force that one alone then leaves was taken out of the other two methods' relaxations. Its distances and stretching constants are given for the large supercell in r²SCAN, and for the small one in the other two. ", "In each of those, force constants were calculated for the guest and its first neighbours, and for any far-moved or spin-bearing atoms and their neighbours, by moves of ±0.02 Å, with symmetry used for equivalent atoms. In r²SCAN's small supercell that was done for the nearest 17 atoms, out to about the second neighbours, and every method takes the outer ones' part from there. HSE06 and PBEsol take the change from the small supercell to the large one from r²SCAN. Further out, to about 9 Å, the change in the force constants comes from the defect's strain and the pure crystal's third-order constants.", "Each phonon's rate of scattering is the T-matrix's, which holds to all orders for one defect in an endless crystal (after Mingo and others, 2010). It's averaged over the defect's orientations, multiplied by the concentration, and added to the phonon's other rates. A rate that is given for a frequency is a weighted mean over the phonons within about 12% of it, each scaled to it as the fourth power (or within about 20% and as the square, for the pure crystal's). So near a sharp resonance it can be far from the rate at that very frequency. Mass and bonds interfere, so their separate parts don't add up to the whole. A resonance here is a frequency at which one scattering channel's phase shift rises through an odd multiple of π/2, where that channel scatters as strongly as it can. It may be sharp or very broad, and is counted only if the shift goes on by at least 0.1π before it falls back. The shifts are found with the crystal's spectrum smoothed over about 0.2% of its highest frequency, so a resonance that needs a sharper feature of that spectrum, such as a flat band's edge, isn't counted. In 200 tests on coarser grids of frequencies and wavevectors, 96% gave the same result within 3%. In the others the lowest resonance moved by up to 60%, or was found on only one grid.", "The pure crystal was relaxed in each method, at 0 K and with no thermal expansion. HSE06's was relaxed in r²SCAN with the hybrid's change in the forces and stress added, as found in a supercell of 64 atoms.", "Its harmonic force constants come from moving each atom by ±0.02 Å, in r²SCAN in a supercell of 216 atoms. HSE06's and PBEsol's are those, plus the method's own difference from r²SCAN in 64 atoms. Each supercell has one k-point, away from Γ, and a cutoff of 420 eV. The dipoles' long-range part has VASP's Born charges in PBEsol, and the electronic permittivity in r²SCAN from our DFT code.", "Its third- and fourth-order constants were fitted to the forces in small, randomly shaken supercells, in r²SCAN and in PBEsol. HSE06 has no fit of its own. It takes r²SCAN's, with the third order multiplied by 1.04, the ratio of the two methods' cubic forces in one shaken supercell.", "The conductivity is the lattice's alone, with three-phonon, four-phonon and natural isotope scattering, and is a mean over directions unless one is named. Relaxation times were summed over a mesh of 29,791 wavevectors, except in the three lowest branches, which our own script summed over 6,000 distinct ones that crowd towards Γ. There the three- and four-phonon rates are interpolated, with the three-phonon ones near Γ calculated on meshes two and four times as fine. For longer waves than were calculated, both are taken to fall as the square of the frequency. What the full solution of the Boltzmann equation adds to the relaxation times' result was taken from a mesh of 9,261 wavevectors, and the tunnelling between branches was added."], "known_error": "This method missed our pass mark against measurements at 300 K. For 11 impurities that give few free carriers, r²SCAN's added thermal resistivity is typically off by a factor of 1.6, either way, where the mark was 1.5. The worst three are off by 2.5 to 3, and the conductivity itself typically by 22%. Of 21 pairs of their samples that differ clearly, 15 are in the right order. A twelfth impurity gave no result. It's much worse for dopants that give free carriers. For five in Si, 3C-SiC and GaN, the measured added resistivity is typically four times r²SCAN's, and can be far more, probably because the carriers' own scattering is left out. So these values aren't those of a crystal with that many free carriers. The change in the force constants is cut off beyond the nearest atoms, in every method alike. Against r²SCAN's own forces for a frozen sound wave, on ten dopants, that put the bonds' part of the scattering off by about 10% in the middle of the acoustic band, and by a typical factor of 1.5 (2.7 at worst) at the lowest frequencies tested, either way. Against published calculations of 12 defects, r²SCAN's added resistivity is within 40% for nine. For three shallow dopants it's about two to four times smaller than theirs, which we haven't explained."}, "results": {"r²SCAN": {"mean_conductivity_at_300_K_without_free_carriers_W_per_m_K": {"pure": 1450, "1e17 per cm³": 1400, "1e18 per cm³": 1130, "1e19 per cm³": 453, "1e20 per cm³": 109, "1e21 per cm³": 29.4}, "defects_per_cm3_that_lower_it_by": {"a tenth": 3.7e+17, "half": 4e+18}, "with_1e20_defects_per_cm3": {"fall_at_300_K_percent": 92, "added_thermal_resistivity_at_300_K_m_K_per_kW": 8.5, "conductivity_at_300_K_with_part_of_the_scattering_W_per_m_K": {"the change of mass alone": 163, "the change of the bonds alone": 122}, "other_conductivities_W_per_m_K": {"at 200 K": {"pure": 2620, "with_defects": 137}, "at 400 K": {"pure": 882, "with_defects": 94.4}, "at 600 K": {"pure": 435, "with_defects": 77.6}, "with boundaries that limit free paths to 20 nm, at 300 K": {"pure": 24.7, "with_defects": 17.0}, "with boundaries that limit free paths to 100 nm, at 300 K": {"pure": 111, "with_defects": 39.9}, "with boundaries that limit free paths to 1000 nm, at 300 K": {"pure": 617, "with_defects": 67.1}}, "below_which_half_of_the_heat_is_carried_by_relaxation_times_at_300_K": {"frequency_THz": {"pure": 5.7}, "free_path_nm": {"pure": 870}}, "mean_scattering_rates_of_phonons_at_300_K_per_ns": {"1.5 THz": {"by_the_defects": 1.6, "by_their_mass_alone": 0.35, "by_their_bonds_alone": 0.79, "in_the_pure_crystal": 3.8}, "2 THz": {"by_the_defects": 11, "by_their_mass_alone": 1.4, "by_their_bonds_alone": 3.0, "in_the_pure_crystal": 7.9}, "3 THz": {"by_the_defects": 140, "by_their_mass_alone": 15, "by_their_bonds_alone": 48, "in_the_pure_crystal": 8.1}, "4 THz": {"by_the_defects": 100, "by_their_mass_alone": 94, "by_their_bonds_alone": 140, "in_the_pure_crystal": 4.7}, "6 THz": {"by_the_defects": 81, "by_their_mass_alone": 32, "by_their_bonds_alone": 79, "in_the_pure_crystal": 3.8}, "8 THz": {"by_the_defects": 50, "by_their_mass_alone": 33, "by_their_bonds_alone": 46, "in_the_pure_crystal": 9.2}}}, "lowest_resonance": {"frequency_THz": 2.6}, "the_guest's_neighbours": [{"to": "4 As", "distance_Å": 2.37, "stretching_constant_eV_per_Å2": 15.0}], "B's_neighbours_in_the_pure_crystal": [{"to": "4 As", "distance_Å": 2.07, "stretching_constant_eV_per_Å2": 8.2}], "principal_stiffnesses_against_moving_that_atom_alone_eV_per_Å2": {"Mo": [20.6, 20.6, 20.6], "B in the pure crystal": [16.8, 16.8, 16.8]}}, "HSE06": {"mean_conductivity_at_300_K_without_free_carriers_W_per_m_K": {"pure": 1620, "1e17 per cm³": 1570, "1e18 per cm³": 1230, "1e19 per cm³": 476, "1e20 per cm³": 111, "1e21 per cm³": 29.0}, "defects_per_cm3_that_lower_it_by": {"a tenth": 3.4e+17, "half": 3.6e+18}, "with_1e20_defects_per_cm3": {"fall_at_300_K_percent": 93, "added_thermal_resistivity_at_300_K_m_K_per_kW": 8.4, "conductivity_at_300_K_with_part_of_the_scattering_W_per_m_K": {"the change of mass alone": 176, "the change of the bonds alone": 125}, "other_conductivities_W_per_m_K": {"at 200 K": {"pure": 2810, "with_defects": 139}, "at 400 K": {"pure": 1010, "with_defects": 96.9}, "at 600 K": {"pure": 505, "with_defects": 80.7}, "with boundaries that limit free paths to 20 nm, at 300 K": {"pure": 25.3, "with_defects": 17.3}, "with boundaries that limit free paths to 100 nm, at 300 K": {"pure": 114, "with_defects": 40.7}, "with boundaries that limit free paths to 1000 nm, at 300 K": {"pure": 657, "with_defects": 68.4}}, "below_which_half_of_the_heat_is_carried_by_relaxation_times_at_300_K": {"frequency_THz": {"pure": 5.8}, "free_path_nm": {"pure": 960}}, "mean_scattering_rates_of_phonons_at_300_K_per_ns": {"1.5 THz": {"by_the_defects": 1.8, "by_their_mass_alone": 0.33, "by_their_bonds_alone": 0.92, "in_the_pure_crystal": 3.2}, "2 THz": {"by_the_defects": 17, "by_their_mass_alone": 1.3, "by_their_bonds_alone": 3.6, "in_the_pure_crystal": 6.8}, "3 THz": {"by_the_defects": 79, "by_their_mass_alone": 14, "by_their_bonds_alone": 89, "in_the_pure_crystal": 7.6}, "4 THz": {"by_the_defects": 100, "by_their_mass_alone": 93, "by_their_bonds_alone": 130, "in_the_pure_crystal": 4.7}, "6 THz": {"by_the_defects": 86, "by_their_mass_alone": 32, "by_their_bonds_alone": 84, "in_the_pure_crystal": 3.5}, "8 THz": {"by_the_defects": 52, "by_their_mass_alone": 30, "by_their_bonds_alone": 46, "in_the_pure_crystal": 8.4}}}, "lowest_resonance": {"frequency_THz": 2.5}, "the_guest's_neighbours": [{"to": "4 As", "distance_Å": 2.36, "stretching_constant_eV_per_Å2": 15.7}], "B's_neighbours_in_the_pure_crystal": [{"to": "4 As", "distance_Å": 2.06, "stretching_constant_eV_per_Å2": 8.9}], "principal_stiffnesses_against_moving_that_atom_alone_eV_per_Å2": {"Mo": [20.3, 20.3, 20.3], "B in the pure crystal": [17.8, 17.8, 17.8]}}, "PBEsol": {"mean_conductivity_at_300_K_without_free_carriers_W_per_m_K": {"pure": 1250, "1e17 per cm³": 1220, "1e18 per cm³": 1010, "1e19 per cm³": 431, "1e20 per cm³": 106, "1e21 per cm³": 27.4}, "defects_per_cm3_that_lower_it_by": {"a tenth": 4.5e+17, "half": 4.8e+18}, "with_1e20_defects_per_cm3": {"fall_at_300_K_percent": 92, "added_thermal_resistivity_at_300_K_m_K_per_kW": 8.6, "conductivity_at_300_K_with_part_of_the_scattering_W_per_m_K": {"the change of mass alone": 170, "the change of the bonds alone": 118}, "other_conductivities_W_per_m_K": {"at 200 K": {"pure": 2250, "with_defects": 133}, "at 400 K": {"pure": 770, "with_defects": 91.9}, "at 600 K": {"pure": 382, "with_defects": 75.2}, "with boundaries that limit free paths to 20 nm, at 300 K": {"pure": 24.3, "with_defects": 16.7}, "with boundaries that limit free paths to 100 nm, at 300 K": {"pure": 108, "with_defects": 39.1}, "with boundaries that limit free paths to 1000 nm, at 300 K": {"pure": 569, "with_defects": 65.3}}, "below_which_half_of_the_heat_is_carried_by_relaxation_times_at_300_K": {"frequency_THz": {"pure": 5.4}, "free_path_nm": {"pure": 840}}, "mean_scattering_rates_of_phonons_at_300_K_per_ns": {"1.5 THz": {"by_the_defects": 2.6, "by_their_mass_alone": 0.4, "by_their_bonds_alone": 1.2, "in_the_pure_crystal": 3.5}, "2 THz": {"by_the_defects": 46, "by_their_mass_alone": 1.6, "by_their_bonds_alone": 5.0, "in_the_pure_crystal": 7.3}, "3 THz": {"by_the_defects": 54, "by_their_mass_alone": 20, "by_their_bonds_alone": 200, "in_the_pure_crystal": 6.9}, "4 THz": {"by_the_defects": 130, "by_their_mass_alone": 82, "by_their_bonds_alone": 130, "in_the_pure_crystal": 4.9}, "6 THz": {"by_the_defects": 74, "by_their_mass_alone": 26, "by_their_bonds_alone": 71, "in_the_pure_crystal": 4.0}, "8 THz": {"by_the_defects": 45, "by_their_mass_alone": 26, "by_their_bonds_alone": 42, "in_the_pure_crystal": 11}}}, "lowest_resonance": {"frequency_THz": 2.3}, "the_guest's_neighbours": [{"to": "4 As", "distance_Å": 2.36, "stretching_constant_eV_per_Å2": 15.1}], "B's_neighbours_in_the_pure_crystal": [{"to": "4 As", "distance_Å": 2.07, "stretching_constant_eV_per_Å2": 8.4}], "principal_stiffnesses_against_moving_that_atom_alone_eV_per_Å2": {"Mo": [19.8, 19.8, 19.8], "B in the pure crystal": [16.6, 16.6, 16.6]}}}, "agreement": "At 300 K, 1e20 of these defects per cm³ lower the mean conductivity by 92% in r²SCAN, 93% in HSE06 and 92% in PBEsol. So the methods agree closely on the added resistivity, whose largest value is 1.03 times the smallest. Beside that of the B that it replaces, the guest's mean stiffness is 23% higher in r²SCAN, 14% higher in HSE06 and 19% higher in PBEsol. In r²SCAN and HSE06 the changes of mass and of the bonds scatter about equally; in PBEsol the change of the bonds alone scatters more than that of mass. The lowest resonance is at 2.6 THz in r²SCAN, 2.5 THz in HSE06 and 2.3 THz in PBEsol.", "structure": {"host": {"cell_in_Å": {"r²SCAN": {"a": 4.787}, "HSE06": {"a": 4.768}, "PBEsol": {"a": 4.778}}, "sites_in_r²SCAN": [["B", "4a", 0.0, 0.0, 0.0], ["As", "4c", 0.25, 0.25, 0.25]], "starting_structure": "a measured one from the Crystallography Open Database"}, "the_guest's_place_in_r²SCAN_as_fractions_of_the_cell": [0.0, 0.0, 0.0], "nearby_atoms_in_r²SCAN_in_Å_from_the_guest_with_x_along_a_and_y_in_the_plane_of_a_and_b": [["Mo", 0.0, 0.0, 0.0], ["As", 1.37, 1.37, 1.37], ["As", -1.37, -1.37, 1.37], ["As", -1.37, 1.37, -1.37], ["As", 1.37, -1.37, -1.37], ["B", 2.45, 2.45, -0.01], ["B", -2.45, -2.45, -0.01], ["B", -2.45, -0.01, -2.45], ["B", 0.01, 2.45, -2.45], ["B", 2.45, -0.01, 2.45], ["B", 0.01, -2.45, 2.45], ["B", 2.45, -2.45, 0.01], ["B", -0.01, -2.45, -2.45], ["B", 2.45, 0.01, -2.45], ["B", -2.45, 2.45, 0.01], ["B", -2.45, 0.01, 2.45], ["B", -0.01, 2.45, 2.45]]}, "notes": {"on all the methods": ["These values are for this defect alone, spread at random, with no clusters or precipitates. The higher concentrations may be far more than the crystal can dissolve.", "A charged defect comes with free carriers or with other defects that balance its charge, and their own scattering is left out, as is any heat that carriers conduct. For a shallow dopant, the free carriers can scatter more than the dopant does.", "Scattering by the defect's spin, or by its hopping between equivalent distortions, is left out.", "Spin–orbit coupling is left out.", "In r²SCAN, the added resistivity at 1e20 per cm³ changes by 5.2% without the finest mesh of wavevectors, by relaxation times, and by 0.75% if the second neighbours' own force constants come from the strain alone.", "In the small supercell, one k-point leaves a force of up to 0.31 eV/Å in r²SCAN on the structure that was relaxed with several. So the defect feels its periodic images strongly there, and the other methods' differences from r²SCAN are less sure.", "The pure crystal's own force constants and scattering rates were calculated once beforehand, in 80 core-hours, which the runs below leave out.", "VASP prints its BRMIX warning once in a charged cell's first, rough run, since that starts from neutral atoms' density. That one is harmless."], "on r²SCAN": ["Left free, it lost some of the symmetry of r²SCAN's structure in the small supercell, but gained only 2 meV by that. The single k-point lacks that symmetry too and is the likely cause, so it was relaxed again with the symmetry held, and that is the structure used."]}, "run_times": ["r²SCAN relaxation in VASP, 3 runs (64 to 216 atoms): 380 to 877 s each on 32 vCPUs (AMD EPYC, Intel Xeon).", "r²SCAN relaxation in VASP (64 atoms): 61 s on 16 vCPUs (AMD EPYC).", "r²SCAN force constants in VASP (64 atoms): 612 s on 16 vCPUs (AMD EPYC).", "the change in the force constants, and the supercell's stability, 4 runs: 1 to 2 s each on 4 vCPUs (AMD EPYC).", "r²SCAN force constants in VASP, 2 runs (216 atoms): 1,235 to 1,395 s each on 32 vCPUs (AMD EPYC, Intel Xeon).", "the change in the force constants, matched between the supercells, 3 runs: 1 to 2 s each on 4 vCPUs (Intel Xeon).", "the T-matrix, and the Boltzmann equation in phono3py, 3 runs: 266 to 424 s each on 16 vCPUs (AMD EPYC, Intel Xeon).", "the scattering's phase shifts, for any resonances, 3 runs: 61 to 89 s each on 16 vCPUs (AMD EPYC, Intel Xeon).", "HSE06 relaxation in VASP (64 atoms): 508 s on 16 vCPUs (AMD EPYC).", "HSE06 single point, with the orbitals' phases, in VASP (64 atoms): 277 s on 16 vCPUs (Intel Xeon).", "HSE06 force constants in VASP (64 atoms): 1,601 s on 16 vCPUs (AMD EPYC).", "PBEsol relaxation in VASP (64 atoms): 102 s on 16 vCPUs (AMD EPYC).", "PBEsol force constants in VASP (64 atoms): 274 s on 16 vCPUs (AMD EPYC)."]}